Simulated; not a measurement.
{"formula": "Pd2CuSn", "space_group": "Fm-3m", "property": "relaxed structure and formation energy", "method": {"name": "r²SCAN", "program": "dft", "known_error": "On alloys and other crystals with few anions or none in our tests, it missed measured formation enthalpies by 0.05 eV per atom and volumes by 1.5% on average. Its competing phases and elements may have used any of our builds. Put on one zero, their energies agreed within 0.13 meV per atom in nine of ten, but about one magnetic run in fifty ended in another state."}, "notes": ["A learned potential took the relaxation's first steps, and DFT finished it. No distortion of lower symmetry was looked for, except any that an order of spins or orbitals brings, so the crystal may be unstable against one.", "The values with spin–orbit coupling rest on a further run, with no atom moved. All the others leave it out.", "The hull is built from a list of measured and predicted phases of these elements, in the same method. Most of those were relaxed by a learned potential and then loosely by DFT, which in a few left the potential's cell as it was.", "In our tests the cohesive energies of 22 transition metals missed by 0.4 eV per atom on average, and a compound carries its elements' errors in proportion.", "The states at the Fermi level are averaged over about 0.1 eV.", "The formation energy is relative to fcc Pd (ferromagnetic in r²SCAN, unlike the real metal; the moments lower that metal by about 10 meV per Pd atom), fcc Cu and grey Sn.", "The relaxed crystal is itself among the listed phases, one from the Materials Project.", "r²SCAN puts grey tin, the reference for Sn, about 0.1 eV per atom too far below white tin, the metal (against the real difference in Mehl et al., arXiv:2010.07168). So a metal's formation energy can be about 0.1 eV too high for each Sn atom, as our fit to measured intermetallics also finds, with a wide scatter. That changes its energy above the hull only where elemental Sn is a competing phase."], "values": {"formation_energy_eV_per_atom": -0.385, "energy_above_hull_meV_per_atom": 11, "cohesive_energy_eV_per_atom": 4.22, "band_gap_eV": 0.0, "states_at_fermi_level_per_eV_per_atom": 0.36, "unenhanced_sommerfeld_coefficient_mJ_per_K2_per_mol_of_atoms": 0.85, "density_g_per_cm3": 10.67, "volume_Å3_per_atom": 15.38, "magnetic_order": "none", "formation_energy_with_spin_orbit_eV_per_atom": -0.379, "band_gap_with_spin_orbit_eV": 0.0, "states_at_fermi_level_with_spin_orbit_per_eV_per_atom": 0.36, "dimensions_of_bonding": 3, "is_polar": false, "nearest_neighbours_Å": {"Pd–Cu": 2.71, "Pd–Sn": 2.71}, "neighbours": {"Pd": "4 Cu at 2.71 Å, 4 Sn at 2.71 Å and 6 Pd at 3.13 Å", "Cu": "8 Pd at 2.71 Å and 6 Sn at 3.13 Å", "Sn": "8 Pd at 2.71 Å and 6 Cu at 3.13 Å"}, "lowest_mixture_of_other_formulas": [{"formula": "Pd2Sn", "space_group": "Pnma", "share_of_atoms": 0.75, "formation_energy_eV_per_atom": -0.528, "structure_is_from": "the Materials Project"}, {"formula": "Cu", "share_of_atoms": 0.25}], "energy_above_that_mixture_meV_per_atom": 11}, "measured": ["Measured on Pd2SnCu (cabriite, Pmmm): density 10.7 g/cm³ (calculated from measured cell, X-ray).", "Measured on Pd2SnCu (cabriite): density 10.7 g/cm³.", "Measured on Pd2SnCu (cabriite, Pmmm): density 11.1 g/cm³."], "structure": {"cell": {"a": 6.266}, "sites": [["Pd", "8c", 0.25, 0.25, 0.25], ["Cu", "4a", 0, 0, 0], ["Sn", "4b", 0.5, 0.5, 0.5]], "relaxed_in": "r²SCAN", "before_relaxation": {"source": "a calculated one from the Alexandria database", "space_group": "Fm-3m", "cell": {"a": 6.337}, "sites": [["Pd", "8c", 0.25, 0.25, 0.25], ["Cu", "4a", 0, 0, 0], ["Sn", "4b", 0.5, 0.5, 0.5]]}}, "notes_on_the_results": {"notes": ["Another structure of this formula, one from Alexandria in space group Pmmn, lies 1 meV per atom below the crystal, which counts as a tie, and has nearly the same volume.", "No lower state came from starting with parallel spins."]}, "run_times": {"relaxation_and_ground_state": ["The learned potential PET-MAD, first guess at the structure, which DFT may not use (4 atoms): 16 s on 4 vCPUs (AMD EPYC).", "r²SCAN single point, 4 runs (4 atoms): from 4 s (8×8×8 k-mesh, light settings) to 6 s (8×8×8 k-mesh, spin-polarised, light settings) on 4 vCPUs (AMD EPYC), summing to 21 s.", "r²SCAN relaxation, 2 runs (4 atoms): 7 s (9×9×9 k-mesh, 4 steps) and 13 s (15×15×15 k-mesh, 5 steps) on 4 vCPUs (AMD EPYC).", "r²SCAN single point with band energies (4 atoms, 9×9×9 k-mesh, bands at 132 k-points): 9 s on 4 vCPUs (AMD EPYC).", "r²SCAN single point with density of states (4 atoms, 13×13×13 k-mesh): 8 s on 4 vCPUs (AMD EPYC).", "r²SCAN+SOC single point with density of states (4 atoms, 13×13×13 k-mesh): 11 s on 16 vCPUs (AMD EPYC).", "Together these used 7.9 vCPU-minutes."]}}